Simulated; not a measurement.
{"formula": "C17H13F4NOS", "space_group": "P-1", "property": "orbital make-up of the electronic states", "method": {"name": "r²SCAN+rVV10, with Löwdin's projections of the states", "program": "our DFT code", "known_error": "In our tests on 61 crystals, our DFT code and VASP agreed within 0.05 eV on a centre and 1 point on a share nine times in ten, but another choice of orbitals often changes a share by 10 to 60% of itself, and typically moves a centre by 0.1 eV, or by 0.3 for an early metal's d and 0.7 for a metal's p."}, "notes": ["Our DFT code projects the states on free atoms' orbitals, made orthogonal by Löwdin's method, and our own script averages over energy, so counts and shares are approximate.", "A shell's centre is the mean energy of the middle 80% of its filled states, over all its element's atoms, and its marks are the means around their 10% and 90% points. Its count includes its share of the bonds, so a formally empty shell has one too.", "Energies are from the valence-band top, and states are counted down to −12 eV. A shell may have gaps between its marks, so its centre is a mean and needn't be a level. Weight in a distant band can pull a mark far out, and the centre too.", "The shares of the highest filled and the lowest empty state are means over any states that are degenerate with them. Those within 0.3 eV can differ, since a flatter band nearby can outweigh that state.", "The rest of the states lies in shells that aren't named, such as most elements' outer s, or in no orbital, as between the atoms.", "The remaining notes are on the crystal's structure and ground state.", "In a crystal of molecules, the gap in r²SCAN+rVV10 was typically 35 to 45% narrower than by G₀W₀ in our tests."], "caution": "Some of these results are doubtful; see the notes after them.", "structure": {"cell": {"a": 6.134, "b": 9.685, "c": 12.724, "alpha": 82.56, "beta": 80.97, "gamma": 72.19}, "sites": [["C", "2i", 0.0278, 0.0827, 0.313], ["C", "2i", 0.0354, 0.8777, 0.2186], ["C", "2i", 0.0663, 0.0283, 0.7017], ["C", "2i", 0.0824, 0.8125, 0.6039], ["C", "2i", 0.2067, 0.7809, 0.9893], ["C", "2i", 0.196, 0.4271, 0.1003], ["C", "2i", 0.2102, 0.4804, 0.1943], ["C", "2i", 0.2267, 0.0937, 0.2473], ["C", "2i", 0.236, 0.889, 0.1537], ["C", "2i", 0.2504, 0.3295, 0.5707], ["C", "2i", 0.3287, 0.9978, 0.1701], ["C", "2i", 0.3747, 0.6311, 0.823], ["C", "2i", 0.3771, 0.1964, 0.6365], ["C", "2i", 0.3898, 0.6858, 0.9161], ["C", "2i", 0.3984, 0.3451, 0.0457], ["C", "2i", 0.4229, 0.4529, 0.2317], ["C", "2i", 0.432, 0.278, 0.9448], ["H", "2i", -0.0001, 0.2739, 0.3879], ["H", "2i", 0.0382, 0.2052, 0.796], ["H", "2i", 0.0669, 0.8671, 0.5232], ["H", "2i", 0.0308, 0.4488, 0.0716], ["H", "2i", 0.0681, 0.7331, 0.024], ["H", "2i", 0.0543, 0.5438, 0.2386], ["H", "2i", 0.1287, 0.8876, 0.9486], ["H", "2i", 0.2105, 0.6524, 0.7931], ["H", "2i", 0.2664, 0.7628, 0.6098], ["H", "2i", 0.3046, 0.1771, 0.2564], ["H", "2i", 0.3447, 0.2172, 0.7208], ["H", "2i", 0.4305, 0.4972, 0.3045], ["H", "2i", 0.4382, 0.8219, 0.3886], ["O", "2i", 0.2883, 0.2872, 0.8849], ["N", "2i", 0.3371, 0.7964, 0.0719], ["S", "2i", 0.3178, 0.0326, 0.6139], ["F", "2i", 0.0195, 0.3557, 0.5875], ["F", "2i", 0.2952, 0.4494, 0.5946], ["F", "2i", 0.3139, 0.3199, 0.4652], ["F", "2i", 0.478, 0.9887, 0.8909]], "relaxed_in": "r²SCAN+rVV10", "starting_structure": "a measured one from the Crystallography Open Database"}, "values": {"filled_shells": {"C 2p": {"electrons_per_atom": 2.6, "centre_eV": -5.43, "lower_mark_eV": -9.7, "upper_mark_eV": -1.6}, "H 1s": {"electrons_per_atom": 0.7, "centre_eV": -5.91, "lower_mark_eV": -9.7, "upper_mark_eV": -3.3}, "O 2p": {"electrons_per_atom": 4.7, "centre_eV": -3.4, "lower_mark_eV": -7.0, "upper_mark_eV": -1.1}, "N 2p": {"electrons_per_atom": 3.2, "centre_eV": -5.18, "lower_mark_eV": -9.8, "upper_mark_eV": -0.8}, "S 3p": {"electrons_per_atom": 3.9, "centre_eV": -3.01, "lower_mark_eV": -7.1, "upper_mark_eV": -0.1}, "F 2p": {"electrons_per_atom": 5.1, "centre_eV": -6.58, "lower_mark_eV": -10.1, "upper_mark_eV": -4.6}}, "shares_within_0.3_eV_of_the_valence_band_top_percent": {"C 2p": 48, "S 3p": 39, "F 2p": 5, "N 2p": 3, "H 1s": 2, "O 2p": 1, "the rest": 2}, "shares_within_0.3_eV_of_the_conduction_band_bottom_percent": {"C 2p": 80, "O 2p": 9, "N 2p": 5, "H 1s": 2, "the rest": 4}, "shares_of_the_highest_filled_state_percent": {"C 2p": 47, "S 3p": 41, "F 2p": 6, "N 2p": 2, "H 1s": 1, "O 2p": 1, "the rest": 2}, "shares_of_the_lowest_empty_state_percent": {"C 2p": 82, "O 2p": 8, "N 2p": 4, "H 1s": 2, "the rest": 5}}, "ground_state": {"method": "r²SCAN+rVV10", "program": "our DFT code", "energy_above_hull_meV_per_atom": 238, "magnetic_order": "none"}, "notes_on_the_results": {"notes": ["What a shell has below the lowest energy that is counted, as in the 2s bands of N, O and F, is left out, so its count can be short. That limit may run through a band here, so the marks and centres of F 2p may depend on it.", "The remaining notes are on the crystal's structure and ground state.", "Its volume ends 6% smaller than in the measured structure from which it began. The calculation leaves out thermal and zero-point expansion."]}, "run_times": {"this_property": ["Our DFT code, r²SCAN+rVV10 single point with density of states (74 atoms, 45 k-points, 300-point k-mesh for the density of states): 5.3 min on 16 vCPUs (Intel Xeon)."]}}